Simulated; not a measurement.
{"formula": "NiPd2Sn4", "space_group": "R-3m", "property": "optical response and colour of a metal", "method": {"name": "r²SCAN", "program": "dft", "known_error": "In our tests on 21 metals, its reflectance near 633 nm missed the measured one by 4 percentage points in the median, but by 19 to 28 in copper, TiN and AuAl₂, and in an earlier test by 38 in VN."}, "notes": ["The spectrum is that of independent particles, without local fields or spin–orbit coupling. The free electrons' damping isn't calculated, but taken as 0.1 eV. The transitions between bands are smeared by 0.1 eV, and their lifetimes, which would smooth peaks and dips, are left out.", "A reflectance is a flat surface's at normal incidence, and the colour is that of its mirror reflection in daylight. They and ε are means over polarisations. The film is free-standing and has that mean ε, and the sunlight is AM1.5G. The sphere is far smaller than the wavelength, and a value for a range is a mean over photon energy. The dip is the lowest clear local minimum from 390 to 750 nm, and its place is only rough.", "The lowest plasmon is taken as the first energy at which ε₁ rises through zero with an ε₂ under 2, or under 5 if that zero is sharp. The strongest peak of energy loss can lie far higher. Over 8 eV ε₁ often grazes zero, so the plasmon can be many eV wide, and another zero could have counted. Its energy hasn't been tested against measurement."], "structure": {"cell": {"a": 4.21, "c": 27.664}, "sites": [["Ni", "3a", 0, 0, 0], ["Pd", "6c", 0, 0, 0.0938], ["Sn", "6c", 0, 0, 0.1995], ["Sn", "6c", 0, 0, 0.3739]], "relaxed_in": "r²SCAN", "starting_structure": "a calculated one from the Alexandria database"}, "values": {"unscreened_plasma_energy_of_free_electrons_eV": 6.36, "least_unscreened_plasma_energy_over_polarisations_eV": 4.61, "polarisation_of_plasmon_and_onset": "across c", "lowest_plasmon_eV": 14.21, "interband_onset_eV": null, "reflectance_percent": {"450 nm": 66, "550 nm": 62, "633 nm": 62, "650 nm": 61}, "permittivity_at_633_nm": {"ε1": -4.9, "ε2": 24}, "dip_in_reflectance": {"wavelength_nm": 720, "reflectance_percent": 59}, "interband_ε2": {"0.5 eV": 28, "0.75 eV": 45, "1 eV": 30, "1.25 eV": 21, "1.5 eV": 22, "2 eV": 23, "3 eV": 13, "5 eV": 7.8}, "plasmonic_quality_−ε1/ε2_at_633_nm": 0.2, "colour_CIELAB": {"L*": 83, "a*": 1, "b*": -3, "C*": 3}, "sunlight_absorbed_by_an_opaque_piece_percent": 33, "daylight_through_a_10_nm_film_percent": 19, "width_of_hyperbolic_range_eV": 0.0, "absorption_of_a_small_sphere_in_water_um2_per_um3": {"400 to 700 nm": 13, "700 to 1350 nm": 4.8}, "mean_interband_ε2_from_800_to_2500_nm": 30}, "ground_state": {"method": "r²SCAN", "program": "dft", "energy_above_hull_meV_per_atom": 34, "magnetic_order": "none"}, "notes_on_the_results": {"notes": ["The free electrons' plasma energy is 6.36 eV (7.1 across c and 4.6 along c). The plasmon is given for light polarised across c, where the crystal conducts best. With the transitions between bands, the lowest plasmon lies at 14.21 eV, where that polarisation's ε₁ rises through zero and ε₂, with the free electrons' part, is 0.81.", "Up to 8 eV, the mean ε₂ of the transitions between bands has a local peak of 48 at 0.8 eV. For light polarised across c, the ε₂ of the transitions between bands is already over 1 at 0.3 eV, the lowest energy that is looked at, so no onset is given. A clear window, in which it stays under 1 just above the plasmon, is looked for only where the plasmon lies under 5 eV.", "At 633 nm, by axis, ε is −10 + 24i across c and 6.2 + 24i along c. Depending on the polarisation, it reflects 66% across c and 53% along c, a contrast of 13 points.", "The absorption of a small sphere of it in water has no strong, clear peak between 0.5 and 5 eV, but rises to 67 μm² per μm³ by 5 eV. The sphere's plasmon needs ε₁ near −3.5 and a small ε₂.", "From 1.29 eV to 2.52 eV, ε₁ is negative for one polarisation and positive for another. But to count as hyperbolic it has to be larger in size than ε₂ in both, and no such range is 0.05 eV wide. Within that stretch it comes nearest at 1.74 eV, where ε is −8.4 + 25i across c and 7.4 + 21i along c."]}, "run_times": {"this_property": ["r²SCAN single point with independent-particle optics (7 atoms, 400 k-points, 114 bands, k·p interpolation between the k-points): 87 s on 4 vCPUs (AMD EPYC)."]}}